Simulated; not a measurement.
{"material": "amorphous Hf₀.₉Ca₀.₁O₁.₉ on 4H-SiC", "family": "amorphous insulators on GaN and silicon carbide", "design": {"channel": "4H-SiC", "host": "Hf", "guest": "Ca", "share": 0.1, "nitrogen": 0}, "what": "one periodic stack of amorphous Hf₀.₉Ca₀.₁O₁.₉ and 4H-SiC(0001), with two interfaces", "formula": "Ca3Hf29C120H24O73Si120", "method": "Quenched from the melt with the learned potential PET-MAD, and partly relaxed in r²SCAN with the channel's inner planes held. The barriers use this stack's line-up, HSE06 edges for the channel, and dielectric-dependent PBE0 edges for the vibrating glass. The channel is two mirrored halves, whose backs are capped with hydrogen and face each other across a gap.", "check_against_measurements": {"summary": "Barriers for holes were compared with 18 photoemission values from three groups, mostly of simple oxides on GaN. A change of insulator within one group's values was 0.63 eV off, against 1.03 eV for predicting no change, but among the metal oxides alone it was hardly better than predicting no change. Barriers for electrons failed the same check (1.6 eV off, no better than no change), and oxynitrides, the interface's own dipole and the other properties are unchecked.", "properties": {"barrier for holes": {"bar": "missed, with an error in a change of 0.63 eV, where 0.5 was allowed and predicting no change gives 1.03", "least_change_taken_as_resolved": "0.65 eV"}}, "failed": {"barrier for electrons": "an error in a change of 1.63 eV, against a bar of 0.50 and 1.60 for predicting no change"}}, "known_limit": "Against 12 measured cases on GaN and SiC, ten of this method's conduction edges were within about 0.8 eV, as often high as low. MgO's was about 3 eV too low, and that of an oxide of Al and Ti 1.5 eV too high. So a change in the barrier for electrons between insulators was no better than predicting none.", "caveats": ["By our own rule, a cell is partly crystallised if its cations' strongest Bragg peak is over half a perfect crystal's. Glassy ones have 0.15 to 0.4 of it, and some lie between.", "The hybrid's gaps of these glasses can miss those of real films by about 2 eV either way. Silica's is 9.9 eV against a measured 8.9 (Afanas'ev and Stesmans, 2000), and MgO's barriers on GaN are 2.3 eV for holes and 0.1 for electrons, against a measured 1.2 and 2.8 (Supardan and colleagues, 2019)."], "against_photoemission": "This very pair wasn't compared. In the check's HfO₂ on 4H-SiC, the insulator's conduction edge over the channel's valence edge is 0.23 eV above one group's measured value, and the barrier for holes is 0.57 eV above one group's measured value. This design may miss by another amount.", "quench_ps": 13.8, "partly_crystallised": false, "strongest_bragg_peak_of_the_cations": 0.28, "barriers_ev": {"electrons": 1.026, "holes": 2.072}, "r2scan_gap_at_one_k_point_ev": 3.033, "largest_force_left_ev_angstrom": 0.071, "structure_from_learned_potential": {"lattice_angstrom": [[9.228, 5.328, 0.0], [-9.228, 5.328, 0.0], [0.0, 0.0, 44.069]], "sites_fractional": [["Si", 0.9961, 0.5004, 0.6206], ["Si", 0.1707, 0.8319, 0.6209], ["Si", 0.0059, 0.0097, 0.624], ["Si", 0.1663, 0.3346, 0.6196], ["Si", 0.3296, 0.6629, 0.6201], ["Si", 0.3341, 0.1671, 0.6225], ["Si", 0.4987, 0.5031, 0.621], ["Si", 0.6696, 0.8382, 0.6231], ["Si", 0.5043, 0.0045, 0.6228], ["Si", 0.6622, 0.3351, 0.6247], ["Si", 0.8291, 0.6667, 0.6232], ["Si", 0.836, 0.1693, 0.6227], ["C", 0.165, 0.6651, 0.6061], ["C", 0.3369, 0.0021, 0.6081], ["C", 0.1698, 0.1692, 0.6074], ["C", 0.3327, 0.5003, 0.6064], ["C", 0.4996, 0.8348, 0.6088], ["C", 0.499, 0.3344, 0.608], ["C", 0.6668, 0.6706, 0.6079], ["C", 0.8365, 0.0031, 0.6082], ["C", 0.6682, 0.1709, 0.6092], ["C", 0.8284, 0.5002, 0.6085], ["C", 0.0008, 0.8356, 0.61], ["C", 0.9992, 0.3343, 0.607], ["Si", 0.1662, 0.6663, 0.564], ["Si", 0.3344, 0.0007, 0.5649], ["Si", 0.1671, 0.1667, 0.5647], ["Si", 0.3333, 0.4999, 0.564], ["Si", 0.5002, 0.834, 0.5651], ["Si", 0.5, 0.3332, 0.5651], ["Si", 0.6671, 0.6677, 0.565], ["Si", 0.8342, 0.0004, 0.5653], ["Si", 0.6668, 0.1677, 0.5654], ["Si", 0.8316, 0.4997, 0.5652], ["Si", 0.9995, 0.8337, 0.5657], ["Si", 0.9994, 0.333, 0.5644], ["C", 0.1667, 0.5, 0.5506], ["C", 0.3333, 0.8333, 0.5506], ["C", 0.1667, 1.0, 0.5506], ["C", 0.3333, 0.3333, 0.5506], ["C", 0.5, 0.6667, 0.5506], ["C", 0.5, 0.1667, 0.5506], ["C", 0.6667, 0.5, 0.5506], ["C", 0.8333, 0.8333, 0.5506], ["C", 0.6667, 1.0, 0.5506], ["C", 0.8333, 0.3333, 0.5506], ["C", 0.0, 0.6667, 0.5506], ["C", 0.0, 0.1667, 0.5506], ["Si", 0.1667, 0.5, 0.5076], ["Si", 0.3333, 0.8333, 0.5076], ["Si", 0.1667, 1.0, 0.5076], ["Si", 0.3333, 0.3333, 0.5076], ["Si", 0.5, 0.6667, 0.5076], ["Si", 0.5, 0.1667, 0.5076], ["Si", 0.6667, 0.5, 0.5076], ["Si", 0.8333, 0.8333, 0.5076], ["Si", 0.6667, 1.0, 0.5076], ["Si", 0.8333, 0.3333, 0.5076], ["Si", 0.0, 0.6667, 0.5076], ["Si", 0.0, 0.1667, 0.5076], ["C", 0.1667, 0.6667, 0.4933], ["C", 0.3333, 0.0, 0.4933], ["C", 0.1667, 0.1667, 0.4933], ["C", 0.3333, 0.5, 0.4933], ["C", 0.5, 0.8333, 0.4933], ["C", 0.5, 0.3333, 0.4933], ["C", 0.6667, 0.6667, 0.4933], ["C", 0.8333, 0.0, 0.4933], ["C", 0.6667, 0.1667, 0.4933], ["C", 0.8333, 0.5, 0.4933], ["C", 0.0, 0.8333, 0.4933], ["C", 0.0, 0.3333, 0.4933], ["Si", 0.1667, 0.6667, 0.4504], ["Si", 0.3333, 0.0, 0.4504], ["Si", 0.1667, 0.1667, 0.4504], ["Si", 0.3333, 0.5, 0.4504], ["Si", 0.5, 0.8333, 0.4504], ["Si", 0.5, 0.3333, 0.4504], ["Si", 0.6667, 0.6667, 0.4504], ["Si", 0.8333, 0.0, 0.4504], ["Si", 0.6667, 0.1667, 0.4504], ["Si", 0.8333, 0.5, 0.4504], ["Si", 0.0, 0.8333, 0.4504], ["Si", 0.0, 0.3333, 0.4504], ["C", 1.0, 0.5, 0.4363], ["C", 0.1667, 0.8333, 0.4363], ["C", 0.0, 0.0, 0.4363], ["C", 0.1667, 0.3333, 0.4363], ["C", 0.3333, 0.6667, 0.4363], ["C", 0.3333, 0.1667, 0.4363], ["C", 0.5, 0.5, 0.4363], ["C", 0.6667, 0.8333, 0.4363], ["C", 0.5, 1.0, 0.4363], ["C", 0.6667, 0.3333, 0.4363], ["C", 0.8333, 0.6667, 0.4363], ["C", 0.8333, 0.1667, 0.4363], ["Si", 1.0, 0.5, 0.3933], ["Si", 0.1667, 0.8333, 0.3933], ["Si", 0.0, 0.0, 0.3933], ["Si", 0.1667, 0.3333, 0.3933], ["Si", 0.3333, 0.6667, 0.3933], ["Si", 0.3333, 0.1667, 0.3933], ["Si", 0.5, 0.5, 0.3933], ["Si", 0.6667, 0.8333, 0.3933], ["Si", 0.5, 1.0, 0.3933], ["Si", 0.6667, 0.3333, 0.3933], ["Si", 0.8333, 0.6667, 0.3933], ["Si", 0.8333, 0.1667, 0.3933], ["C", 0.1667, 0.6667, 0.379], ["C", 0.3333, 0.0, 0.379], ["C", 0.1667, 0.1667, 0.379], ["C", 0.3333, 0.5, 0.379], ["C", 0.5, 0.8333, 0.379], ["C", 0.5, 0.3333, 0.379], ["C", 0.6667, 0.6667, 0.379], ["C", 0.8333, 0.0, 0.379], ["C", 0.6667, 0.1667, 0.379], ["C", 0.8333, 0.5, 0.379], ["C", 0.0, 0.8333, 0.379], ["C", 0.0, 0.3333, 0.379], ["H", 0.1667, 0.6667, 0.3547], ["H", 0.3333, 0.0, 0.3547], ["H", 0.1667, 0.1667, 0.3547], ["H", 0.3333, 0.5, 0.3547], ["H", 0.5, 0.8333, 0.3547], ["H", 0.5, 0.3333, 0.3547], ["H", 0.6667, 0.6667, 0.3547], ["H", 0.8333, 0.0, 0.3547], ["H", 0.6667, 0.1667, 0.3547], ["H", 0.8333, 0.5, 0.3547], ["H", 0.0, 0.8333, 0.3547], ["H", 0.0, 0.3333, 0.3547], ["Si", 0.0025, 0.5017, 0.9985], ["Si", 0.17, 0.8383, 0.9993], ["Si", 0.0001, 0.0037, 0.9993], ["Si", 0.1669, 0.3358, 0.0017], ["Si", 0.3339, 0.6679, 0.9989], ["Si", 0.3355, 0.1728, 0.9996], ["Si", 0.4975, 0.4991, 0.0006], ["Si", 0.6681, 0.836, 0.9985], ["Si", 0.4996, 0.0064, 0.9997], ["Si", 0.6692, 0.3416, 0.0028], ["Si", 0.8403, 0.669, 0.9976], ["Si", 0.8337, 0.1687, 0.0022], ["C", 0.168, 0.6691, 0.013], ["C", 0.3341, 0.0048, 0.0141], ["C", 0.1675, 0.1684, 0.0141], ["C", 0.3341, 0.5035, 0.015], ["C", 0.5011, 0.8372, 0.0126], ["C", 0.4994, 0.3359, 0.0153], ["C", 0.6695, 0.6684, 0.0121], ["C", 0.8325, 0.0005, 0.0143], ["C", 0.6667, 0.1699, 0.0148], ["C", 0.8395, 0.5057, 0.0144], ["C", 0.0019, 0.8369, 0.0131], ["C", 0.9997, 0.3362, 0.0147], ["Si", 0.1667, 0.6669, 0.0565], ["Si", 0.3333, 0.0008, 0.057], ["Si", 0.1669, 0.1665, 0.057], ["Si", 0.3336, 0.5009, 0.0574], ["Si", 0.5002, 0.834, 0.0564], ["Si", 0.4993, 0.3336, 0.0576], ["Si", 0.6676, 0.6672, 0.0562], ["Si", 0.8329, 0.9995, 0.0572], ["Si", 0.6663, 0.1667, 0.0575], ["Si", 0.8352, 0.5017, 0.0571], ["Si", 0.0002, 0.8337, 0.0565], ["Si", 0.9998, 0.3343, 0.0574], ["C", 0.1667, 0.5, 0.0713], ["C", 0.3333, 0.8333, 0.0713], ["C", 0.1667, 1.0, 0.0713], ["C", 0.3333, 0.3333, 0.0713], ["C", 0.5, 0.6667, 0.0713], ["C", 0.5, 0.1667, 0.0713], ["C", 0.6667, 0.5, 0.0713], ["C", 0.8333, 0.8333, 0.0713], ["C", 0.6667, 1.0, 0.0713], ["C", 0.8333, 0.3333, 0.0713], ["C", 0.0, 0.6667, 0.0713], ["C", 0.0, 0.1667, 0.0713], ["Si", 0.1667, 0.5, 0.1143], ["Si", 0.3333, 0.8333, 0.1143], ["Si", 0.1667, 1.0, 0.1143], ["Si", 0.3333, 0.3333, 0.1143], ["Si", 0.5, 0.6667, 0.1143], ["Si", 0.5, 0.1667, 0.1143], ["Si", 0.6667, 0.5, 0.1143], ["Si", 0.8333, 0.8333, 0.1143], ["Si", 0.6667, 1.0, 0.1143], ["Si", 0.8333, 0.3333, 0.1143], ["Si", 0.0, 0.6667, 0.1143], ["Si", 0.0, 0.1667, 0.1143], ["C", 0.1667, 0.6667, 0.1286], ["C", 0.3333, 0.0, 0.1286], ["C", 0.1667, 0.1667, 0.1286], ["C", 0.3333, 0.5, 0.1286], ["C", 0.5, 0.8333, 0.1286], ["C", 0.5, 0.3333, 0.1286], ["C", 0.6667, 0.6667, 0.1286], ["C", 0.8333, 0.0, 0.1286], ["C", 0.6667, 0.1667, 0.1286], ["C", 0.8333, 0.5, 0.1286], ["C", 0.0, 0.8333, 0.1286], ["C", 0.0, 0.3333, 0.1286], ["Si", 0.1667, 0.6667, 0.1714], ["Si", 0.3333, 0.0, 0.1714], ["Si", 0.1667, 0.1667, 0.1714], ["Si", 0.3333, 0.5, 0.1714], ["Si", 0.5, 0.8333, 0.1714], ["Si", 0.5, 0.3333, 0.1714], ["Si", 0.6667, 0.6667, 0.1714], ["Si", 0.8333, 0.0, 0.1714], ["Si", 0.6667, 0.1667, 0.1714], ["Si", 0.8333, 0.5, 0.1714], ["Si", 0.0, 0.8333, 0.1714], ["Si", 0.0, 0.3333, 0.1714], ["C", 1.0, 0.5, 0.1856], ["C", 0.1667, 0.8333, 0.1856], ["C", 0.0, 0.0, 0.1856], ["C", 0.1667, 0.3333, 0.1856], ["C", 0.3333, 0.6667, 0.1856], ["C", 0.3333, 0.1667, 0.1856], ["C", 0.5, 0.5, 0.1856], ["C", 0.6667, 0.8333, 0.1856], ["C", 0.5, 1.0, 0.1856], ["C", 0.6667, 0.3333, 0.1856], ["C", 0.8333, 0.6667, 0.1856], ["C", 0.8333, 0.1667, 0.1856], ["Si", 1.0, 0.5, 0.2285], ["Si", 0.1667, 0.8333, 0.2285], ["Si", 0.0, 0.0, 0.2285], ["Si", 0.1667, 0.3333, 0.2285], ["Si", 0.3333, 0.6667, 0.2285], ["Si", 0.3333, 0.1667, 0.2285], ["Si", 0.5, 0.5, 0.2285], ["Si", 0.6667, 0.8333, 0.2285], ["Si", 0.5, 1.0, 0.2285], ["Si", 0.6667, 0.3333, 0.2285], ["Si", 0.8333, 0.6667, 0.2285], ["Si", 0.8333, 0.1667, 0.2285], ["C", 0.1667, 0.6667, 0.2429], ["C", 0.3333, 0.0, 0.2429], ["C", 0.1667, 0.1667, 0.2429], ["C", 0.3333, 0.5, 0.2429], ["C", 0.5, 0.8333, 0.2429], ["C", 0.5, 0.3333, 0.2429], ["C", 0.6667, 0.6667, 0.2429], ["C", 0.8333, 0.0, 0.2429], ["C", 0.6667, 0.1667, 0.2429], ["C", 0.8333, 0.5, 0.2429], ["C", 0.0, 0.8333, 0.2429], ["C", 0.0, 0.3333, 0.2429], ["H", 0.1667, 0.6667, 0.2671], ["H", 0.3333, 0.0, 0.2671], ["H", 0.1667, 0.1667, 0.2671], ["H", 0.3333, 0.5, 0.2671], ["H", 0.5, 0.8333, 0.2671], ["H", 0.5, 0.3333, 0.2671], ["H", 0.6667, 0.6667, 0.2671], ["H", 0.8333, 0.0, 0.2671], ["H", 0.6667, 0.1667, 0.2671], ["H", 0.8333, 0.5, 0.2671], ["H", 0.0, 0.8333, 0.2671], ["H", 0.0, 0.3333, 0.2671], ["O", 0.0297, 0.0346, 0.6608], ["O", 0.73, 0.9921, 0.8459], ["O", 0.1789, 0.1781, 0.8517], ["Hf", 0.2349, 0.2442, 0.6898], ["O", 0.122, 0.5913, 0.9047], ["O", 0.3646, 0.6362, 0.7611], ["Ca", 0.0579, 0.2476, 0.8156], ["O", 0.3862, 0.9098, 0.9026], ["O", 0.956, 0.8879, 0.8416], ["Hf", 0.7176, 0.7076, 0.8818], ["O", 0.521, 0.3757, 0.8734], ["Hf", 0.5754, 0.76, 0.7466], ["O", 0.6782, 0.1681, 0.7147], ["O", 0.5232, 0.2152, 0.9174], ["Hf", 0.9605, 0.5099, 0.804], ["O", 0.1704, 0.5193, 0.8051], ["O", 0.0309, 0.5607, 0.7576], ["O", 0.1657, 0.3391, 0.6574], ["O", 0.4624, 0.1794, 0.7458], ["Hf", 0.1576, 0.4507, 0.755], ["O", 0.1331, 0.1082, 0.7238], ["O", 0.6747, 0.8562, 0.66], ["O", 0.8251, 0.1646, 0.9645], ["O", 0.8283, 0.3826, 0.9129], ["O", 0.4038, 0.2284, 0.8091], ["O", 0.2734, 0.8416, 0.7934], ["Hf", 0.1024, 0.8592, 0.8158], ["O", 0.4988, 0.0292, 0.9621], ["Hf", 0.7557, 0.8723, 0.8152], ["O", 0.9227, 0.037, 0.7915], ["O", 0.5989, 0.5647, 0.9152], ["O", 0.9369, 0.3168, 0.7795], ["O", 0.831, 0.598, 0.8879], ["O", 0.499, 0.5101, 0.6578], ["O", 0.7758, 0.4815, 0.7188], ["O", 0.5195, 0.8503, 0.7123], ["Hf", 0.9598, 0.976, 0.7514], ["O", 0.1604, 0.339, 0.9653], ["Hf", 0.347, 0.8188, 0.685], ["Hf", 0.7157, 0.3696, 0.8742], ["O", 0.9852, 0.0092, 0.9625], ["O", 0.6422, 0.3361, 0.6624], ["O", 0.9951, 0.4972, 0.6573], ["O", 0.3405, 0.6619, 0.9616], ["O", 0.8401, 0.3991, 0.8402], ["O", 0.9904, 0.3575, 0.7191], ["O", 0.5759, 0.7834, 0.8968], ["Hf", 0.3147, 0.1926, 0.7692], ["O", 0.9633, 0.7979, 0.7332], ["O", 0.796, 0.9638, 0.7258], ["Hf", 0.0789, 0.0025, 0.8788], ["O", 0.316, 0.9631, 0.7081], ["O", 0.4811, 0.4878, 0.9635], ["O", 0.2341, 0.9618, 0.8544], ["Hf", 0.4348, 0.35, 0.9241], ["O", 0.3126, 0.6468, 0.6575], ["Ca", 0.0199, 0.847, 0.6834], ["Hf", 0.4889, 0.1621, 0.7011], ["O", 0.3936, 0.793, 0.8499], ["O", 0.1837, 0.8502, 0.9622], ["O", 0.2467, 0.4154, 0.7135], ["Hf", 0.5738, 0.9679, 0.8736], ["O", 0.1475, 0.9927, 0.7776], ["O", 0.5139, 0.0083, 0.6618], ["O", 0.5611, 0.151, 0.8603], ["Hf", 0.4953, 0.6647, 0.9344], ["O", 0.8361, 0.1652, 0.6597], ["O", 0.4458, 0.3287, 0.7042], ["O", 0.0905, 0.6818, 0.8383], ["O", 0.8776, 0.9057, 0.8998], ["O", 0.2098, 0.3075, 0.7736], ["Hf", 0.1203, 0.4139, 0.9287], ["O", 0.6617, 0.6892, 0.8398], ["O", 0.8635, 0.6649, 0.9605], ["O", 0.8136, 0.6584, 0.6609], ["Hf", 0.8608, 0.0347, 0.932], ["O", 0.1875, 0.8242, 0.6575], ["Hf", 0.3833, 0.1915, 0.8521], ["Hf", 0.9543, 0.6171, 0.9261], ["O", 0.9434, 0.6965, 0.793], ["O", 0.7575, 0.7766, 0.7714], ["Hf", 0.6824, 0.2107, 0.9395], ["Hf", 0.2148, 0.7632, 0.876], ["Hf", 0.1275, 0.4782, 0.6855], ["O", 0.6662, 0.8353, 0.9602], ["O", 0.7025, 0.0688, 0.9104], ["Hf", 0.802, 0.6198, 0.7548], ["O", 0.2027, 0.6584, 0.7106], ["O", 0.3419, 0.1818, 0.9619], ["O", 0.0102, 0.2148, 0.912], ["O", 0.3202, 0.4645, 0.9148], ["Ca", 0.1761, 0.8019, 0.7468], ["Hf", 0.3168, 0.0047, 0.9326], ["Hf", 0.7125, 0.0151, 0.6899], ["O", 0.7632, 0.4352, 0.7773], ["Hf", 0.3523, 0.7229, 0.8055], ["O", 0.2656, 0.136, 0.9048], ["Hf", 0.6379, 0.5079, 0.6878], ["Hf", 0.8224, 0.3405, 0.7429], ["O", 0.6306, 0.6212, 0.7261], ["O", 0.5694, 0.836, 0.7913], ["O", 0.1025, 0.8346, 0.905], ["O", 0.3314, 0.1609, 0.6601], ["O", 0.0105, 0.5003, 0.9603], ["O", 0.6735, 0.3546, 0.9664]]}, "structure_after_r2scan": {"lattice_angstrom": [[9.228, 5.328, 0.0], [-9.228, 5.328, 0.0], [0.0, 0.0, 44.069]], "sites_fractional": [["Si", 0.9965, 0.4987, 0.6207], ["Si", 0.1711, 0.8301, 0.621], ["Si", 0.0054, 0.0075, 0.6239], ["Si", 0.1664, 0.3326, 0.6195], ["Si", 0.3296, 0.661, 0.6199], ["Si", 0.3339, 0.1649, 0.6222], ["Si", 0.4988, 0.5012, 0.6211], ["Si", 0.6692, 0.8356, 0.6227], ["Si", 0.5039, 0.002, 0.6226], ["Si", 0.662, 0.3327, 0.6244], ["Si", 0.8286, 0.6641, 0.6231], ["Si", 0.8356, 0.167, 0.6226], ["C", 0.1648, 0.6635, 0.6061], ["C", 0.3366, 0.0001, 0.6079], ["C", 0.1693, 0.1673, 0.6073], ["C", 0.333, 0.4986, 0.6063], ["C", 0.4994, 0.8328, 0.6086], ["C", 0.499, 0.3328, 0.608], ["C", 0.6667, 0.6685, 0.6078], ["C", 0.8362, 0.0011, 0.6081], ["C", 0.668, 0.1688, 0.6091], ["C", 0.8288, 0.4983, 0.6085], ["C", 0.0007, 0.8336, 0.6102], ["C", 0.9992, 0.3326, 0.6071], ["Si", 0.1661, 0.6659, 0.5641], ["Si", 0.3344, 0.0003, 0.5649], ["Si", 0.167, 0.1665, 0.5646], ["Si", 0.3334, 0.4996, 0.564], ["Si", 0.5, 0.8335, 0.5651], ["Si", 0.4999, 0.333, 0.5651], ["Si", 0.667, 0.6673, 0.565], ["Si", 0.8342, 0.0001, 0.5653], ["Si", 0.6667, 0.1674, 0.5654], ["Si", 0.8317, 0.4993, 0.5652], ["Si", 0.9995, 0.8333, 0.5658], ["Si", 0.9994, 0.3327, 0.5645], ["C", 0.1667, 0.5, 0.5506], ["C", 0.3333, 0.8333, 0.5506], ["C", 0.1667, 1.0, 0.5506], ["C", 0.3333, 0.3333, 0.5506], ["C", 0.5, 0.6667, 0.5506], ["C", 0.5, 0.1667, 0.5506], ["C", 0.6667, 0.5, 0.5506], ["C", 0.8333, 0.8333, 0.5506], ["C", 0.6667, 1.0, 0.5506], ["C", 0.8333, 0.3333, 0.5506], ["C", 0.0, 0.6667, 0.5506], ["C", 0.0, 0.1667, 0.5506], ["Si", 0.1667, 0.5, 0.5076], ["Si", 0.3333, 0.8333, 0.5076], ["Si", 0.1667, 1.0, 0.5076], ["Si", 0.3333, 0.3333, 0.5076], ["Si", 0.5, 0.6667, 0.5076], ["Si", 0.5, 0.1667, 0.5076], ["Si", 0.6667, 0.5, 0.5076], ["Si", 0.8333, 0.8333, 0.5076], ["Si", 0.6667, 1.0, 0.5076], ["Si", 0.8333, 0.3333, 0.5076], ["Si", 0.0, 0.6667, 0.5076], ["Si", 0.0, 0.1667, 0.5076], ["C", 0.1667, 0.6667, 0.4933], ["C", 0.3333, 0.0, 0.4933], ["C", 0.1667, 0.1667, 0.4933], ["C", 0.3333, 0.5, 0.4933], ["C", 0.5, 0.8333, 0.4933], ["C", 0.5, 0.3333, 0.4933], ["C", 0.6667, 0.6667, 0.4933], ["C", 0.8333, 0.0, 0.4933], ["C", 0.6667, 0.1667, 0.4933], ["C", 0.8333, 0.5, 0.4933], ["C", 0.0, 0.8333, 0.4933], ["C", 0.0, 0.3333, 0.4933], ["Si", 0.1667, 0.6667, 0.4504], ["Si", 0.3333, 0.0, 0.4504], ["Si", 0.1667, 0.1667, 0.4504], ["Si", 0.3333, 0.5, 0.4504], ["Si", 0.5, 0.8333, 0.4504], ["Si", 0.5, 0.3333, 0.4504], ["Si", 0.6667, 0.6667, 0.4504], ["Si", 0.8333, 0.0, 0.4504], ["Si", 0.6667, 0.1667, 0.4504], ["Si", 0.8333, 0.5, 0.4504], ["Si", 0.0, 0.8333, 0.4504], ["Si", 0.0, 0.3333, 0.4504], ["C", 1.0, 0.5, 0.4363], ["C", 0.1667, 0.8333, 0.4363], ["C", 0.0, 0.0, 0.4363], ["C", 0.1667, 0.3333, 0.4363], ["C", 0.3333, 0.6667, 0.4363], ["C", 0.3333, 0.1667, 0.4363], ["C", 0.5, 0.5, 0.4363], ["C", 0.6667, 0.8333, 0.4363], ["C", 0.5, 1.0, 0.4363], ["C", 0.6667, 0.3333, 0.4363], ["C", 0.8333, 0.6667, 0.4363], ["C", 0.8333, 0.1667, 0.4363], ["Si", 1.0, 0.5, 0.3933], ["Si", 0.1667, 0.8333, 0.3933], ["Si", 0.0, 0.0, 0.3933], ["Si", 0.1667, 0.3333, 0.3933], ["Si", 0.3333, 0.6667, 0.3933], ["Si", 0.3333, 0.1667, 0.3933], ["Si", 0.5, 0.5, 0.3933], ["Si", 0.6667, 0.8333, 0.3933], ["Si", 0.5, 1.0, 0.3933], ["Si", 0.6667, 0.3333, 0.3933], ["Si", 0.8333, 0.6667, 0.3933], ["Si", 0.8333, 0.1667, 0.3933], ["C", 0.1667, 0.6667, 0.379], ["C", 0.3333, 0.0, 0.379], ["C", 0.1667, 0.1667, 0.379], ["C", 0.3333, 0.5, 0.379], ["C", 0.5, 0.8333, 0.379], ["C", 0.5, 0.3333, 0.379], ["C", 0.6667, 0.6667, 0.379], ["C", 0.8333, 0.0, 0.379], ["C", 0.6667, 0.1667, 0.379], ["C", 0.8333, 0.5, 0.379], ["C", 0.0, 0.8333, 0.379], ["C", 0.0, 0.3333, 0.379], ["H", 0.1667, 0.6667, 0.3547], ["H", 0.3333, 0.0, 0.3547], ["H", 0.1667, 0.1667, 0.3547], ["H", 0.3333, 0.5, 0.3547], ["H", 0.5, 0.8333, 0.3547], ["H", 0.5, 0.3333, 0.3547], ["H", 0.6667, 0.6667, 0.3547], ["H", 0.8333, 0.0, 0.3547], ["H", 0.6667, 0.1667, 0.3547], ["H", 0.8333, 0.5, 0.3547], ["H", 0.0, 0.8333, 0.3547], ["H", 0.0, 0.3333, 0.3547], ["Si", 0.0011, 0.4982, 0.9988], ["Si", 0.1676, 0.8342, 0.9997], ["Si", 0.9979, 0.9998, 0.9992], ["Si", 0.165, 0.3325, 0.0013], ["Si", 0.3329, 0.6654, 0.9992], ["Si", 0.3335, 0.1682, 0.0006], ["Si", 0.4957, 0.496, 0.0013], ["Si", 0.6658, 0.8316, 0.9983], ["Si", 0.4979, 0.0031, 0.9996], ["Si", 0.6685, 0.3378, 0.0023], ["Si", 0.8384, 0.6651, 0.9976], ["Si", 0.8321, 0.1652, 0.0013], ["C", 0.1667, 0.6661, 0.0131], ["C", 0.3325, 0.0008, 0.0144], ["C", 0.1657, 0.1655, 0.0141], ["C", 0.332, 0.5003, 0.015], ["C", 0.5001, 0.8348, 0.0126], ["C", 0.499, 0.3329, 0.0153], ["C", 0.6681, 0.6653, 0.0122], ["C", 0.8308, 0.9975, 0.014], ["C", 0.6657, 0.1668, 0.0146], ["C", 0.8377, 0.5023, 0.0144], ["C", 0.0002, 0.8338, 0.0131], ["C", 0.9982, 0.3325, 0.0145], ["Si", 0.1664, 0.6662, 0.0566], ["Si", 0.3331, 0.0001, 0.0571], ["Si", 0.1663, 0.166, 0.057], ["Si", 0.3329, 0.5002, 0.0574], ["Si", 0.5001, 0.8337, 0.0564], ["Si", 0.4994, 0.3331, 0.0577], ["Si", 0.6675, 0.6667, 0.0563], ["Si", 0.8325, 0.999, 0.0569], ["Si", 0.6662, 0.1662, 0.0573], ["Si", 0.8349, 0.5011, 0.057], ["Si", 0.9998, 0.8332, 0.0565], ["Si", 0.9994, 0.3335, 0.0572], ["C", 0.1667, 0.5, 0.0713], ["C", 0.3333, 0.8333, 0.0713], ["C", 0.1667, 1.0, 0.0713], ["C", 0.3333, 0.3333, 0.0713], ["C", 0.5, 0.6667, 0.0713], ["C", 0.5, 0.1667, 0.0713], ["C", 0.6667, 0.5, 0.0713], ["C", 0.8333, 0.8333, 0.0713], ["C", 0.6667, 1.0, 0.0713], ["C", 0.8333, 0.3333, 0.0713], ["C", 0.0, 0.6667, 0.0713], ["C", 0.0, 0.1667, 0.0713], ["Si", 0.1667, 0.5, 0.1143], ["Si", 0.3333, 0.8333, 0.1143], ["Si", 0.1667, 1.0, 0.1143], ["Si", 0.3333, 0.3333, 0.1143], ["Si", 0.5, 0.6667, 0.1143], ["Si", 0.5, 0.1667, 0.1143], ["Si", 0.6667, 0.5, 0.1143], ["Si", 0.8333, 0.8333, 0.1143], ["Si", 0.6667, 1.0, 0.1143], ["Si", 0.8333, 0.3333, 0.1143], ["Si", 0.0, 0.6667, 0.1143], ["Si", 0.0, 0.1667, 0.1143], ["C", 0.1667, 0.6667, 0.1286], ["C", 0.3333, 0.0, 0.1286], ["C", 0.1667, 0.1667, 0.1286], ["C", 0.3333, 0.5, 0.1286], ["C", 0.5, 0.8333, 0.1286], ["C", 0.5, 0.3333, 0.1286], ["C", 0.6667, 0.6667, 0.1286], ["C", 0.8333, 0.0, 0.1286], ["C", 0.6667, 0.1667, 0.1286], ["C", 0.8333, 0.5, 0.1286], ["C", 0.0, 0.8333, 0.1286], ["C", 0.0, 0.3333, 0.1286], ["Si", 0.1667, 0.6667, 0.1714], ["Si", 0.3333, 0.0, 0.1714], ["Si", 0.1667, 0.1667, 0.1714], ["Si", 0.3333, 0.5, 0.1714], ["Si", 0.5, 0.8333, 0.1714], ["Si", 0.5, 0.3333, 0.1714], ["Si", 0.6667, 0.6667, 0.1714], ["Si", 0.8333, 0.0, 0.1714], ["Si", 0.6667, 0.1667, 0.1714], ["Si", 0.8333, 0.5, 0.1714], ["Si", 0.0, 0.8333, 0.1714], ["Si", 0.0, 0.3333, 0.1714], ["C", 1.0, 0.5, 0.1856], ["C", 0.1667, 0.8333, 0.1856], ["C", 0.0, 0.0, 0.1856], ["C", 0.1667, 0.3333, 0.1856], ["C", 0.3333, 0.6667, 0.1856], ["C", 0.3333, 0.1667, 0.1856], ["C", 0.5, 0.5, 0.1856], ["C", 0.6667, 0.8333, 0.1856], ["C", 0.5, 1.0, 0.1856], ["C", 0.6667, 0.3333, 0.1856], ["C", 0.8333, 0.6667, 0.1856], ["C", 0.8333, 0.1667, 0.1856], ["Si", 1.0, 0.5, 0.2285], ["Si", 0.1667, 0.8333, 0.2285], ["Si", 0.0, 0.0, 0.2285], ["Si", 0.1667, 0.3333, 0.2285], ["Si", 0.3333, 0.6667, 0.2285], ["Si", 0.3333, 0.1667, 0.2285], ["Si", 0.5, 0.5, 0.2285], ["Si", 0.6667, 0.8333, 0.2285], ["Si", 0.5, 1.0, 0.2285], ["Si", 0.6667, 0.3333, 0.2285], ["Si", 0.8333, 0.6667, 0.2285], ["Si", 0.8333, 0.1667, 0.2285], ["C", 0.1667, 0.6667, 0.2429], ["C", 0.3333, 0.0, 0.2429], ["C", 0.1667, 0.1667, 0.2429], ["C", 0.3333, 0.5, 0.2429], ["C", 0.5, 0.8333, 0.2429], ["C", 0.5, 0.3333, 0.2429], ["C", 0.6667, 0.6667, 0.2429], ["C", 0.8333, 0.0, 0.2429], ["C", 0.6667, 0.1667, 0.2429], ["C", 0.8333, 0.5, 0.2429], ["C", 0.0, 0.8333, 0.2429], ["C", 0.0, 0.3333, 0.2429], ["H", 0.1667, 0.6667, 0.2671], ["H", 0.3333, 0.0, 0.2671], ["H", 0.1667, 0.1667, 0.2671], ["H", 0.3333, 0.5, 0.2671], ["H", 0.5, 0.8333, 0.2671], ["H", 0.5, 0.3333, 0.2671], ["H", 0.6667, 0.6667, 0.2671], ["H", 0.8333, 0.0, 0.2671], ["H", 0.6667, 0.1667, 0.2671], ["H", 0.8333, 0.5, 0.2671], ["H", 0.0, 0.8333, 0.2671], ["H", 0.0, 0.3333, 0.2671], ["O", 0.029, 0.0304, 0.6609], ["O", 0.7292, 0.9844, 0.8459], ["O", 0.1869, 0.176, 0.8529], ["Hf", 0.2335, 0.2373, 0.6894], ["O", 0.1204, 0.5815, 0.9047], ["O", 0.3683, 0.6304, 0.7607], ["Ca", 0.0671, 0.2454, 0.8155], ["O", 0.3843, 0.9011, 0.9029], ["O", 0.9639, 0.8909, 0.8399], ["Hf", 0.7073, 0.6847, 0.882], ["O", 0.5465, 0.38, 0.8635], ["Hf", 0.5798, 0.7563, 0.7465], ["O", 0.6793, 0.1612, 0.7143], ["O", 0.5238, 0.2223, 0.9161], ["Hf", 0.9655, 0.5046, 0.8037], ["O", 0.1754, 0.5126, 0.8052], ["O", 0.0371, 0.5562, 0.7577], ["O", 0.1671, 0.3353, 0.6572], ["O", 0.4689, 0.1786, 0.7453], ["Hf", 0.1607, 0.4447, 0.7545], ["O", 0.1348, 0.1013, 0.7241], ["O", 0.6746, 0.8513, 0.6596], ["O", 0.822, 0.158, 0.9636], ["O", 0.8341, 0.369, 0.9126], ["O", 0.391, 0.1976, 0.8079], ["O", 0.2777, 0.8326, 0.7934], ["Hf", 0.1085, 0.8542, 0.8155], ["O", 0.4942, 0.0242, 0.9619], ["Hf", 0.7622, 0.8691, 0.8155], ["O", 0.9265, 0.0339, 0.7909], ["O", 0.5784, 0.5374, 0.9138], ["O", 0.9426, 0.3114, 0.7786], ["O", 0.8286, 0.5854, 0.8891], ["O", 0.4999, 0.5069, 0.6578], ["O", 0.7743, 0.4726, 0.719], ["O", 0.5208, 0.844, 0.7121], ["Hf", 0.9593, 0.966, 0.7513], ["O", 0.1569, 0.331, 0.9648], ["Hf", 0.3482, 0.8147, 0.685], ["Hf", 0.7202, 0.3585, 0.8727], ["O", 0.9814, 0.0006, 0.9624], ["O", 0.642, 0.3324, 0.6622], ["O", 0.9961, 0.4953, 0.6574], ["O", 0.3417, 0.6604, 0.962], ["O", 0.8489, 0.3875, 0.8397], ["O", 0.9911, 0.3546, 0.7185], ["O", 0.5727, 0.7685, 0.8968], ["Hf", 0.3118, 0.1808, 0.7674], ["O", 0.9624, 0.7874, 0.7326], ["O", 0.7975, 0.9562, 0.7253], ["Hf", 0.0777, 0.9956, 0.8787], ["O", 0.3186, 0.9596, 0.7083], ["O", 0.4772, 0.4828, 0.9642], ["O", 0.2334, 0.9529, 0.8551], ["Hf", 0.4157, 0.3326, 0.9279], ["O", 0.3132, 0.6442, 0.6573], ["Ca", 0.0192, 0.8411, 0.6831], ["Hf", 0.4911, 0.1576, 0.7005], ["O", 0.3921, 0.7818, 0.8501], ["O", 0.1792, 0.8424, 0.9625], ["O", 0.2448, 0.4071, 0.7132], ["Hf", 0.5719, 0.9545, 0.8736], ["O", 0.1463, 0.9794, 0.7762], ["O", 0.514, 0.0035, 0.6616], ["O", 0.5623, 0.1378, 0.8611], ["Hf", 0.4854, 0.6496, 0.9343], ["O", 0.8358, 0.1614, 0.6596], ["O", 0.4447, 0.3224, 0.7037], ["O", 0.0902, 0.6747, 0.8383], ["O", 0.8713, 0.887, 0.8992], ["O", 0.216, 0.3028, 0.7735], ["Hf", 0.1019, 0.3941, 0.9281], ["O", 0.6693, 0.6848, 0.8394], ["O", 0.8603, 0.6584, 0.9605], ["O", 0.8125, 0.6543, 0.6608], ["Hf", 0.8499, 0.0134, 0.9318], ["O", 0.1891, 0.8223, 0.6576], ["Hf", 0.3895, 0.1863, 0.8512], ["Hf", 0.9537, 0.6093, 0.9266], ["O", 0.9488, 0.6913, 0.7926], ["O", 0.7625, 0.7714, 0.7716], ["Hf", 0.6775, 0.2024, 0.9383], ["Hf", 0.213, 0.7536, 0.8761], ["Hf", 0.1287, 0.4744, 0.6849], ["O", 0.6625, 0.8254, 0.9599], ["O", 0.6954, 0.0537, 0.9108], ["Hf", 0.8033, 0.6121, 0.7549], ["O", 0.2047, 0.6537, 0.7104], ["O", 0.339, 0.1729, 0.9629], ["O", 0.0036, 0.1932, 0.9115], ["O", 0.3065, 0.4514, 0.9155], ["Ca", 0.1774, 0.7951, 0.7469], ["Hf", 0.3113, 0.9919, 0.9328], ["Hf", 0.7136, 0.009, 0.6895], ["O", 0.7688, 0.4293, 0.7775], ["Hf", 0.3575, 0.715, 0.8052], ["O", 0.2603, 0.1249, 0.9064], ["Hf", 0.6379, 0.5031, 0.6876], ["Hf", 0.8225, 0.3322, 0.7427], ["O", 0.6301, 0.6132, 0.7267], ["O", 0.5736, 0.8285, 0.7913], ["O", 0.101, 0.8248, 0.9052], ["O", 0.3305, 0.1566, 0.6596], ["O", 0.0081, 0.4939, 0.9607], ["O", 0.6733, 0.3464, 0.9659]]}, "definitions": "The barrier for holes is the channel's valence edge less the insulator's, and that for electrons is the insulator's conduction edge less the channel's. By our own rule, the glass's valence edge passes over one filled level for every 20 anions, which in oxides usually puts it 0.2 to 0.7 eV under the highest, and with nitrogen can put it further. Its conduction edge passes over up to as many empty levels that are spread over fewer than ten atoms.", "run_times": ["r²SCAN and HSE06 on the channel's crystal (8 atoms): 8 s on 16 vCPUs (Intel Xeon).", "melt, quench and vibrations of the glass with PET-MAD, 6 runs (99 atoms): 1,165 to 2,119 s each on 4 vCPUs (AMD EPYC, Intel Xeon).", "r²SCAN relaxation of the glass in the DFT code, 6 runs (99 atoms): 106 to 568 s each on 16 vCPUs (AMD EPYC, Intel Xeon).", "levels of the glass in the DFT code, once with HSE06 and twice with dielectric-dependent PBE0, 6 runs (99 atoms): 459 to 1,024 s each on 16 vCPUs (AMD EPYC, Intel Xeon).", "melt and quench of the insulator on the channel with PET-MAD, 10 runs (273 atoms): 563 to 1,640 s each on 16 vCPUs (AMD EPYC, Intel Xeon).", "r²SCAN relaxation of the stack in the DFT code, 10 runs (369 atoms): 246 to 694 s each on 16 vCPUs (AMD EPYC, Intel Xeon)."]}